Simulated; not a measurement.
{"material": "amorphous SiO₂/largely crystalline HfO₂ with an oxide layer of 75% P and 25% In", "family": "dipole layers between amorphous silica and largely crystalline hafnia", "design": {"dopant": "P", "codopant": "In", "share": 25}, "added_cations_1e14_per_cm2": {"In": 1.81, "P": 5.44}, "method": "Learned potentials made this structure. NEP89 quenched the two films, and PET-MAD relaxed them, and then, with every mass set to 25 u, melted the middle of the stack at 5000 K, held it at 3200 K for 4.5 ps, cooled it to 1400 K in 9 ps and then to 100 K, and relaxed it. r²SCAN at 500 eV (PAW, Γ point, dipole correction) then relaxed it for up to 12 steps, towards 0.12 eV/Å. Atoms tagged 0 stayed where the potentials put them, and those tagged 2 moved as one body. The undoped stacks' and crystalline oxides' values were calculated beforehand in the DFT code, with the same PAW files. A threshold shift is the vacuum step of a blank, which is the same stack with a layer of HfO₂, less this stack's. In trials with P alone, no chain of bonds joined the silica to the hafnia in 3 of 16 cells. The shift of such a cell is that of two separate faces with the oxide between them, and not of a bonded gate stack.", "check_against_measurements": "This method missed its check: for six elements, differences between mean shifts were 0.32 V off, where 0.25 was allowed and predicting no change gives 0.44. That supports a large change's direction, and not its size. The other quantities are unchecked. No measured shift was compared for In. No measured shift was compared for P.", "limits": "There is no silicon channel, gate metal or fixed charge, and the layer was put at the interface by hand. The potentials have no explicit long-range electrostatics. PET-MAD's energies favour large dipoles more than r²SCAN's do, so it probably exaggerates differences between layers. The slab's free faces can set its gap. The melt's height is fixed by an assumed volume for each oxide, which the added thickness mostly repeats.", "note": "This is one small glass. Its step scatters from glass to glass by 0.6 to 1.2 V, depending on the layer, so only the mean of many is a prediction. A state's shares are as the DFT code divides it among the atoms, and another division would give other shares.", "zero_of_the_shifts": "The blank only adds HfO₂ to HfO₂, which should shift nothing, yet its vacuum step lies 0.26 ± 0.05 V from that of the stack with no layer, for an unknown cause. So the zero of these shifts is unsure by about that much, and those from the blank were mostly more negative than the measured ones.", "threshold_shift_of_all_cells_V": {"mean": -0.354, "standard_error": 0.098, "cells": 124, "mean_from_the_stack_with_no_layer": -0.081}, "r2SCAN": {"vacuum_step_hafnia_less_silica_eV": -1.63, "slab_gap_eV": 3.64, "highest_filled_state_shares": {"O": 0.95, "Si": 0.0, "Hf": 0.05, "P": 0.0, "In": 0.0}, "lowest_empty_state_shares": {"O": 0.5, "Si": 0.0, "Hf": 0.18, "P": 0.03, "In": 0.29}, "threshold_shift_V": -0.293, "largest_force_left_eV_per_angstrom": 0.112, "dopants": {"In": {"effective_coordination_number": 5.39, "oxygen_bond_angstrom": 2.195, "share_of_its_oxygens_on_Si": 0.0, "share_of_its_oxygens_on_Hf": 0.75}, "P": {"effective_coordination_number": 3.89, "oxygen_bond_angstrom": 1.539, "share_of_its_oxygens_on_Si": 0.09, "share_of_its_oxygens_on_Hf": 0.74}}, "Si_O_Si_bridges": 47, "oxygens_on_one_Si": 2, "O_O_bonds": 0}, "structure_from_the_learned_potentials": {"cell_angstrom": [10.5, 10.5, 30.0], "elements": "O O O O O Si O Si O O O O Si O Si O Si O Si O O O O Si O Si Si Si O Si O O O Si O Si Si O Si Si O O Si O O Si O Si O O O O O O O Si Si O O O O Si O O O O O O Si O O Si O O O O Hf O Hf Hf Hf Hf O O O O O O O Hf O O O O O O Hf O Hf Hf O O O O O O Hf O O O O Hf O Hf O O O Hf O Hf O O O O Hf O O O O O Hf Hf Hf O O Hf Hf O O Hf O Hf Hf Hf O P O O O P O O O O In In O O P P O O O O O P P O O O", "tags": "11101000101010011001111111101001000111111101001000110011101000000100001011211122222121222121112122121111212211212121222222112212221211111211211211111111111111111111111111", "positions_angstrom": [[4.108, 1.815, 10.363], [2.658, 7.917, 10.091], [5.644, 5.897, 11.448], [7.817, 4.798, 8.017], [10.341, 4.121, 12.217], [1.522, 1.25, 6.266], [5.402, 3.393, 7.76], [4.64, 0.647, 6.398], [4.463, 1.697, 16.164], [2.52, 8.545, 5.446], [3.996, 4.719, 9.789], [1.077, 5.396, 6.747], [4.436, 0.472, 9.491], [9.558, 6.74, 7.978], [8.636, 4.002, 6.861], [9.539, 0.897, 9.331], [2.871, 7.856, 11.729], [3.071, 0.876, 6.152], [10.462, 2.067, 8.62], [3.983, 8.823, 12.466], [1.593, 8.492, 12.48], [7.524, 6.716, 9.734], [3.782, 1.064, 12.88], [9.597, 5.434, 11.629], [10.006, 1.53, 11.826], [0.011, 8.357, 12.33], [4.394, 10.143, 13.352], [1.106, 8.886, 6.164], [8.083, 5.744, 12.144], [4.436, 5.568, 5.765], [0.708, 10.421, 5.704], [0.555, 2.924, 9.856], [4.964, 9.688, 5.764], [10.241, 6.297, 6.559], [1.336, 2.779, 5.661], [6.538, 9.777, 11.562], [4.23, 5.149, 11.346], [5.459, 10.046, 10.361], [3.538, 2.282, 11.832], [9.354, 0.378, 10.876], [3.176, 6.259, 11.92], [9.546, 5.114, 10.041], [2.011, 4.146, 6.293], [10.019, 9.43, 11.213], [1.316, 8.785, 7.79], [4.153, 4.334, 8.245], [1.956, 2.539, 11.956], [5.995, 3.208, 6.236], [0.04, 7.7, 5.781], [4.352, 5.691, 7.386], [10.341, 6.836, 11.848], [9.751, 8.598, 13.761], [7.597, 3.036, 6.13], [9.241, 5.176, 5.892], [3.002, 10.255, 9.277], [0.459, 2.797, 11.469], [7.031, 6.661, 11.283], [9.753, 3.099, 7.602], [6.948, 8.214, 11.718], [5.626, 4.54, 5.371], [3.855, 8.33, 7.685], [4.02, 8.399, 6.056], [4.667, 7.1, 5.319], [5.421, 1.825, 5.632], [1.115, 1.322, 7.811], [5.981, 10.238, 13.029], [2.792, 3.655, 7.646], [5.012, 0.698, 7.982], [2.661, 8.774, 8.708], [3.067, 4.83, 5.251], [4.212, 3.736, 12.161], [8.626, 5.834, 8.947], [5.019, 10.181, 17.37], [2.309, 5.991, 17.098], [2.2, 1.981, 24.747], [3.424, 7.717, 19.765], [4.249, 9.188, 20.724], [6.16, 8.341, 20.316], [7.449, 8.379, 24.32], [2.198, 5.793, 23.225], [0.449, 8.38, 24.323], [0.449, 3.129, 24.323], [7.449, 6.906, 22.932], [0.502, 2.266, 19.668], [0.448, 9.631, 22.738], [0.663, 7.962, 19.134], [0.45, 1.658, 22.933], [5.7, 7.234, 24.747], [0.45, 4.38, 22.74], [7.107, 3.829, 20.7], [9.197, 9.673, 24.694], [2.455, 10.378, 20.467], [7.652, 4.905, 19.118], [9.179, 5.617, 21.164], [9.198, 1.981, 24.746], [4.029, 2.005, 18.79], [3.95, 8.379, 24.324], [7.448, 1.656, 22.932], [6.006, 1.472, 17.766], [5.698, 5.792, 23.225], [5.138, 3.29, 20.562], [9.135, 2.908, 17.493], [6.183, 5.664, 21.107], [8.996, 3.078, 20.64], [2.198, 7.232, 24.749], [8.523, 7.128, 18.418], [5.698, 0.543, 23.222], [9.199, 7.232, 24.748], [5.596, 0.222, 21.087], [1.836, 5.63, 21.014], [3.947, 4.379, 22.741], [1.959, 1.157, 18.866], [7.448, 9.63, 22.737], [2.008, 6.464, 19.238], [3.947, 9.629, 22.739], [1.712, 2.761, 17.367], [2.196, 9.674, 24.697], [2.198, 0.544, 23.223], [0.449, 6.907, 22.934], [9.199, 0.544, 23.221], [5.699, 1.983, 24.747], [5.698, 4.424, 24.699], [7.691, 5.254, 16.284], [8.817, 8.382, 20.845], [7.449, 3.128, 24.323], [3.949, 1.657, 22.934], [9.229, 0.447, 21.066], [3.948, 6.905, 22.936], [7.446, 4.38, 22.74], [2.196, 4.424, 24.7], [7.441, 9.923, 20.568], [9.199, 5.793, 23.224], [7.691, 6.79, 20.296], [7.105, 1.801, 19.458], [8.289, 10.02, 18.716], [8.739, 2.035, 15.642], [0.32, 4.085, 20.668], [9.198, 4.422, 24.696], [0.294, 5.07, 18.937], [9.65, 8.75, 17.742], [5.699, 9.674, 24.696], [9.182, 1.561, 19.15], [9.115, 5.251, 17.771], [3.949, 3.128, 24.324], [0.288, 2.32, 15.275], [1.241, 3.233, 15.998], [6.052, 3.487, 17.169], [2.477, 3.662, 15.218], [1.446, 6.524, 14.73], [3.874, 3.262, 19.752], [0.157, 9.524, 16.022], [3.696, 4.511, 18.808], [7.481, 0.994, 16.653], [0.221, 0.023, 18.648], [3.858, 4.16, 16.693], [0.238, 9.349, 20.634], [5.323, 4.915, 15.37], [2.608, 0.169, 17.049], [1.111, 6.128, 16.087], [3.966, 0.243, 16.364], [7.287, 3.257, 14.939], [9.037, 0.32, 14.568], [7.792, 0.22, 11.207], [8.43, 8.723, 15.95], [10.423, 6.808, 16.816], [9.457, 9.424, 15.06], [6.602, 4.269, 15.894], [2.574, 2.965, 20.473], [0.391, 4.614, 16.181], [4.021, 9.989, 14.976]]}, "structure_after_r2SCAN": {"cell_angstrom": [10.5, 10.5, 30.0], "elements": "O O O O O Si O Si O O O O Si O Si O Si O Si O O O O Si O Si Si Si O Si O O O Si O Si Si O Si Si O O Si O O Si O Si O O O O O O O Si Si O O O O Si O O O O O O Si O O Si O O O O Hf O Hf Hf Hf Hf O O O O O O O Hf O O O O O O Hf O Hf Hf O O O O O O Hf O O O O Hf O Hf O O O Hf O Hf O O O O Hf O O O O O Hf Hf Hf O O Hf Hf O O Hf O Hf Hf Hf O P O O O P O O O O In In O O P P O O O O O P P O O O", "tags": "11101000101010011001111111101001000111111101001000110011101000000100001011211122222121222121112122121111212211212121222222112212221211111211211211111111111111111111111111", "positions_angstrom": [[4.155, 1.789, 10.346], [2.659, 7.811, 10.008], [5.769, 5.785, 11.495], [7.817, 4.798, 8.017], [10.424, 4.137, 12.178], [1.522, 1.25, 6.266], [5.402, 3.393, 7.76], [4.64, 0.647, 6.398], [4.519, 1.448, 15.703], [2.52, 8.545, 5.446], [4.069, 4.68, 9.798], [1.077, 5.396, 6.747], [4.468, 0.448, 9.483], [9.558, 6.74, 7.978], [8.636, 4.002, 6.861], [9.498, 0.934, 9.289], [2.93, 7.764, 11.624], [3.071, 0.876, 6.152], [10.462, 2.067, 8.62], [4.081, 8.741, 12.25], [1.677, 8.471, 12.362], [7.56, 6.721, 9.76], [3.752, 0.957, 12.805], [9.685, 5.429, 11.538], [10.038, 1.545, 11.773], [0.123, 8.305, 12.05], [4.417, 10.035, 13.178], [1.106, 8.886, 6.164], [8.241, 5.832, 12.176], [4.436, 5.568, 5.765], [0.708, 10.421, 5.704], [0.609, 2.918, 9.828], [4.964, 9.688, 5.764], [10.241, 6.297, 6.559], [1.336, 2.779, 5.661], [6.594, 9.753, 11.502], [4.333, 5.075, 11.352], [5.549, 10.033, 10.283], [3.576, 2.233, 11.81], [9.406, 0.382, 10.817], [3.271, 6.194, 11.87], [9.474, 4.982, 10.0], [2.011, 4.146, 6.293], [10.165, 9.457, 11.007], [1.316, 8.785, 7.79], [4.153, 4.334, 8.245], [2.004, 2.524, 11.919], [5.995, 3.208, 6.236], [0.04, 7.7, 5.781], [4.352, 5.691, 7.386], [10.497, 6.818, 11.456], [9.735, 8.395, 13.412], [7.597, 3.036, 6.13], [9.241, 5.176, 5.892], [3.027, 10.22, 9.334], [0.518, 2.8, 11.432], [7.102, 6.643, 11.316], [9.753, 3.099, 7.602], [6.964, 8.195, 11.715], [5.626, 4.54, 5.371], [3.855, 8.33, 7.685], [4.02, 8.399, 6.056], [4.667, 7.1, 5.319], [5.421, 1.825, 5.632], [1.115, 1.322, 7.811], [6.001, 10.238, 12.939], [2.792, 3.655, 7.646], [5.012, 0.698, 7.982], [2.661, 8.774, 8.708], [3.067, 4.83, 5.251], [4.296, 3.656, 12.153], [8.626, 5.834, 8.947], [5.082, 10.041, 17.103], [2.402, 5.852, 16.502], [2.332, 1.803, 24.16], [3.52, 7.612, 19.173], [4.377, 9.076, 20.113], [6.277, 8.181, 19.744], [7.582, 8.201, 23.733], [2.33, 5.615, 22.638], [0.581, 8.202, 23.736], [0.582, 2.95, 23.735], [7.582, 6.728, 22.345], [0.58, 2.244, 19.034], [0.581, 9.452, 22.151], [0.78, 7.818, 18.556], [0.582, 1.479, 22.346], [5.832, 7.056, 24.159], [0.582, 4.202, 22.153], [7.225, 3.672, 20.115], [9.329, 9.495, 24.107], [2.553, 10.283, 20.006], [7.801, 4.746, 18.542], [9.308, 5.469, 20.572], [9.33, 1.803, 24.159], [4.124, 1.918, 18.248], [4.082, 8.201, 23.736], [7.58, 1.478, 22.345], [6.106, 1.363, 17.258], [5.831, 5.614, 22.637], [5.233, 3.188, 20.012], [9.225, 2.796, 16.896], [6.312, 5.505, 20.519], [9.11, 2.919, 20.122], [2.331, 7.054, 24.162], [8.619, 6.973, 17.825], [5.83, 0.365, 22.635], [9.331, 7.054, 24.161], [5.731, 0.089, 20.489], [1.959, 5.497, 20.417], [4.079, 4.2, 22.154], [2.06, 1.094, 18.422], [7.581, 9.452, 22.15], [2.136, 6.323, 18.648], [4.079, 9.451, 22.152], [1.834, 2.626, 16.783], [2.329, 9.496, 24.11], [2.33, 0.366, 22.636], [0.582, 6.729, 22.346], [9.331, 0.366, 22.634], [5.831, 1.805, 24.16], [5.83, 4.246, 24.112], [7.75, 5.125, 15.711], [8.953, 8.226, 20.204], [7.581, 2.95, 23.736], [4.081, 1.478, 22.346], [9.335, 0.296, 20.501], [4.081, 6.727, 22.349], [7.579, 4.202, 22.152], [2.328, 4.245, 24.112], [7.568, 9.76, 20.003], [9.331, 5.615, 22.637], [7.798, 6.636, 19.691], [7.213, 1.761, 18.902], [8.353, 9.95, 18.147], [8.794, 1.929, 15.056], [0.386, 4.016, 20.085], [9.331, 4.244, 24.109], [0.396, 4.976, 18.338], [9.722, 8.632, 17.267], [5.832, 9.496, 24.109], [9.285, 1.466, 18.6], [9.228, 5.103, 17.15], [4.081, 2.95, 23.737], [0.365, 2.172, 14.71], [1.334, 3.08, 15.418], [6.082, 3.365, 16.593], [2.567, 3.51, 14.633], [1.525, 6.362, 14.137], [3.968, 3.158, 19.216], [0.137, 9.491, 15.57], [3.764, 4.407, 18.276], [7.555, 0.916, 16.112], [0.318, -0.077, 18.195], [3.91, 4.025, 16.144], [0.386, 9.203, 20.071], [5.372, 4.818, 14.819], [2.668, -0.02, 16.728], [1.193, 5.985, 15.497], [4.024, 0.032, 16.06], [7.32, 3.135, 14.367], [9.017, 0.165, 14.044], [7.873, 0.168, 11.207], [8.423, 8.619, 15.539], [10.513, 6.685, 16.208], [9.427, 9.312, 14.632], [6.648, 4.155, 15.322], [2.675, 2.82, 19.938], [0.481, 4.471, 15.6], [4.04, 9.674, 14.752]]}, "run_times": ["melt and quench of 2 cells with the learned potential PET-MAD, 64 runs (170 atoms): 2,141 to 4,055 s each on 4 vCPUs (AMD EPYC, Intel Xeon).", "r²SCAN relaxation, 128 runs (170 atoms): 120 to 1,456 s each on 16 vCPUs (AMD EPYC, Intel Xeon).", "HSE06 single point, 4 runs (170 atoms): 403 to 1,291 s each on 16 vCPUs (AMD EPYC, Intel Xeon)."]}